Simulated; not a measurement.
{"formula": "ErCrO4", "space_group": "I4_122", "property": "band gap and magnetic moments under pressure", "method": {"name": "r²SCAN+U (U = 1 eV on Cr), from cells of slightly less and more volume with the shape and atoms relaxed, at 0 K", "program": "our DFT code", "known_error": "In our tests of r²SCAN on nine mostly stiff crystals without moments, the gap's dE/d ln V was on average 1.0 eV from the measured one and its dE/dP 7 meV per GPa, though a soft crystal's error per GPa can be many times that, and those tests say nothing of a magnet's slopes; none of those tests used our PAW files with 4f in the core."}, "notes": ["With 4f held in the core, the band edges are those of the other electrons, and the real crystal may have a 4f level between them.", "The remaining notes are on the crystal's structure and ground state.", "Er is calculated as trivalent, with its 4f electrons held in the core, so their moment and levels are left out. Its PAW file is pslibrary's, regenerated with an added f projector that was set by agreement with VASP.", "r²SCAN+U can choose the wrong magnetic order, or give one to a crystal that really has none.", "With a U, an order of the d orbitals can distort a crystal far more than it really does."], "caution": "Some of these results are doubtful; see the notes after them.", "structure": {"cell": {"a": 7.046, "c": 6.193}, "sites": [["Er", "4a", 0, 0, 0], ["Cr", "4b", 0, 0, 0.5], ["O", "16g", 0.0048, 0.6841, 0.9256]], "relaxed_in": "r²SCAN+U (U = 1 eV on Cr)", "starting_structure": "a measured one from the Crystallography Open Database"}, "values": {"gap_slope_with_pressure_meV_per_GPa": 1.6, "gap_slope_with_log_volume_eV": -0.23, "least_direct_gap_slope_with_log_volume_eV": 0.18, "log_moment_slope_with_log_volume": 0.4, "hydrostatic_bulk_modulus_GPa": 146}, "ground_state": {"method": "r²SCAN+U", "program": "our DFT code", "energy_above_hull_meV_per_atom": 0, "band_gap_eV": 0.38, "magnetic_order_without_4f_moments": "ferromagnetic"}, "notes_on_the_results": {"notes": ["With 1% less and more volume (steps of 0.01 in ln V), and the shape and atoms relaxed, in the same magnetic order, the pressure changes by +1.50 and −1.42 GPa, which is a bulk modulus of 146 GPa. Each 1% of volume changes a by 0.40% and c by 0.20%.", "The r²SCAN+U gap changes by +2 meV when squeezed and by −2 meV when stretched, so dE/d ln V is −0.23 eV and dE/dP is 1.6 meV per GPa.", "The least direct gap changes by −2 meV when squeezed and by +2 meV when stretched, so its dE/d ln V is 0.18 eV and its dE/dP is −1.2 meV per GPa.", "The integral of the spin density's size, which is 0.21 μB per atom, changes by −0.40% when squeezed and by +0.40% when stretched, so d ln m/d ln V is 0.40. The net moment doesn't change.", "A slope of under 1 eV in the volume is within the method's error, so even its sign is unsure.", "The remaining notes are on the crystal's structure and ground state.", "The crystal's structure is within 0.1 Å of space group I4_1/amd.", "The crystal's relaxation began in space group I4_1/amd with 12 atoms in the primitive cell, and didn't keep that symmetry.", "In our tests on oxides of tetravalent or pentavalent Cr, so narrow a gap in r²SCAN with a U was typically a quarter of HSE06's. So it may be several times too narrow, though the only one that we could set against measurement was too wide."]}, "run_times": {"this_property": ["Our DFT code, r²SCAN+U relaxation in a fixed cell, 5 runs (12 atoms, 256 k-points, spin-polarised): from 13 s (1 step) to 30 s (4 steps) on 16 vCPUs (AMD EPYC), summing to 1.7 min.", "Our DFT code, r²SCAN+U single point with band energies, 3 runs (12 atoms, 256 k-points, bands at 42 k-points, spin-polarised): 15 to 21 s each on 16 vCPUs (AMD EPYC), summing to 51 s.", "Together these used 41 vCPU-minutes."]}}